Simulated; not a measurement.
{"formula": "Ce6PaO12", "space_group": "R-3", "property": "band gap", "method": {"name": "HSE06, without phonons or spin–orbit coupling", "program": "dft"}, "notes": ["HSE06 exaggerates a metal's splitting of the spins, and can make a half-metal of one that really has no such gap, or no moments.", "The calculation keeps the crystal's symmetry, so it could miss a gap that needs orbitals or charges to order, or atoms to pair.", "The remaining notes are on the crystal's structure and ground state.", "Few compounds of Pa have been made, so a missing competing phase is likelier than usual.", "r²SCAN+U can choose the wrong magnetic order, or give one to a crystal that really has none."], "caution": "Some of these results are doubtful; see the notes after them.", "values": {"band_gap_eV": 0.0, "gap_of_one_spin_eV": 5.33, "sizes_of_the_largest_moments_within_atomic_spheres_μB": {"Ce": 0.78}}, "structure": {"cell": {"a": 10.377, "c": 9.755}, "sites": [["Ce", "18f", 0.0438, 0.2532, 0.6497], ["Pa", "3a", 0, 0, 0], ["O", "18f", 0.034, 0.2219, 0.3991], ["O", "18f", 0.0378, 0.2004, 0.8916]], "relaxed_in": "r²SCAN+U (U = 1 eV on Ce)", "starting_structure": "a calculated one from the Alexandria database"}, "ground_state": {"method": "r²SCAN+U", "program": "dft", "energy_above_hull_meV_per_atom": 0, "band_gap_eV": 0.0, "band_gap_with_spin_orbit_eV": 0.0, "magnetic_order": "ferromagnetic", "kind_of_order_is_decided_in_this_method": false}, "notes_on_the_results": {"notes": ["It is a half-metal in HSE06: the minority spin has a gap of 5.33 eV, with the Fermi level about 2.7 eV above the gap's lower edge.", "In r²SCAN+U it is a half-metal too.", "The remaining notes are on the crystal's structure and ground state.", "One compound that might be among its lowest competing phases, Ce₁₆O₂₇ (from the Materials Project, space group P1, with 86 atoms in its primitive cell), went uncalculated, so the energy above the hull may be too low.", "The magnetic order is undecided, since the lowest states are too close to rank with confidence.", "The ground state's Fermi level lies less than 0.1 eV below a gap of about 1.1 eV, with 1 hole between them for every 19 atoms.", "The crystal comes out as a metal with its U, which suits insulators: a U favours moments, and an order of charges or orbitals that would open a gap can be missed."], "on_the_method": {"known_error": "In our tests HSE06 and r²SCAN disagreed on which magnets are half-metals, as on Co₂MnSi and Co₂FeSi, and we have no test of one spin's gap against measurement."}}, "run_times": {"this_property": ["HSE06 single point with band energies (19 atoms, 54 k-points, bands at 7 k-points, spin-polarised): 15 min on 16 vCPUs (AMD EPYC).", "HSE06 single point with band energies (19 atoms, 54 k-points, bands at 7 k-points, spin-polarised): 18 min on 32 vCPUs (Intel Xeon).", "PBEsol+U single point, 3 runs (19 atoms, 3×3×3 k-mesh, spin-polarised): 56 s to 2.5 min each on 4 vCPUs (Intel Xeon), summing to 4.8 min.", "PBEsol+U search for the lowest filling of the orbitals (19 atoms, 3×3×3 k-mesh, spin-polarised, light settings): 6.8 min on 4 vCPUs (Intel Xeon).", "Together these used 14 vCPU-hours."]}}